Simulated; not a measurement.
{"formula": "LuNbO4", "space_group": "I4_1/a", "property": "surface energy and band edges", "of": {"face": "(0 0 1)", "termination": "2 O, with LuNb at 0.98 Å beneath it as cut"}, "method": {"name": "r²SCAN on a slab, with HSE06 for the band edges that are marked so", "program": "dft", "known_error": "In our tests on ten faces, ionisation energies were on average 0.4 eV off in HSE06 and 0.8 in r²SCAN, and up to 1.1 and 1.7 too low (MgO), and seven faces' affinities 0.3 and 0.4 eV off on average, and up to 0.9 and 1.2; the surface energy is untested."}, "notes": ["The band edges are the crystal's own, and leave out the face's states in the gap.", "The cut breaks 15.2 Lu–O (2.34 Å) bonds per nm², for the two new faces together.", "The slab is bare and stoichiometric. A learned potential (PET-OMat) chose its cut and starting positions, from which r²SCAN relaxed it, with its middle held. A reconstruction may have been missed.", "The remaining notes are on the crystal's structure and ground state.", "In a wide-gap oxide of Ti, V, Nb, Ta, Mo or W, the gap in r²SCAN is typically 0 to 15% below the measured edge of absorption, by our tests."], "values": {"surface_energy_J_per_m2": 1.04, "ionisation_energy_eV": 7.84, "electron_affinity_eV": 3.62, "ionisation_energy_hse06_eV": 8.6, "electron_affinity_hse06_eV": 3.25, "gap_at_face_eV": 4.03, "filled_surface_states_above_valence_top_eV": 0.18, "tensile_surface_stress_averaged_over_directions_N_per_m": 1.8, "outer_atoms_move_out_from_slab_middle_A": {"O": -0.06}}, "structure": {"origin_choice": 2, "cell": {"a": 5.134, "c": 10.816}, "sites": [["Lu", "4a", 0, 0.25, 0.125], ["Nb", "4b", 0, 0.25, 0.625], ["O", "16f", 0.1828, 0.0024, 0.2845]], "relaxed_in": "r²SCAN", "starting_structure": "a guess, made by putting other elements into another crystal's structure, and relaxing or resizing it with learned potentials", "slab": {"atoms": 36, "thickness_A": 16.2, "surface_cell": {"a": 5.13, "b": 5.13, "gamma": 90.0}}}, "ground_state": {"method": "r²SCAN", "program": "dft", "energy_above_hull_meV_per_atom": 0, "magnetic_order": "none"}, "run_times": {"this_property": ["The learned potential PET-OMat, first guess at the structure, which DFT may not use (12 atoms): 12 s on 4 vCPUs (AMD EPYC).", "The learned potential PET-OMat, screening and relaxations of candidate slabs, 3 runs (at most 128 atoms): from 1.7 min (1 face) to 13 min (13 faces) on 16 vCPUs (AMD EPYC), summing to 18 min.", "r²SCAN relaxation in a fixed cell, 6 runs (cell with vacuum): from 13 s (24 atoms, 16 k-points, 6 steps) to 50 s (72 atoms, 9 k-points, 6 steps) on 16 vCPUs, summing to 3.3 min.", "r²SCAN single point, 8 runs: from 12 s (12 atoms, 80 k-points) to 35 s (36 atoms, 16 k-points, cell with vacuum) on 4 vCPUs (AMD EPYC), summing to 2.8 min.", "r²SCAN single point, 4 runs (cell with vacuum): from 17 s (36 atoms, 16 k-points) to 37 s (72 atoms, 12 k-points) on 16 vCPUs (AMD EPYC), summing to 1.8 min.", "r²SCAN single point with band energies, 3 runs (cell with vacuum): from 33 s (36 atoms, 16 k-points, bands at 38 k-points) to 62 s (72 atoms, 12 k-points, bands at 20 k-points) on 16 vCPUs (AMD EPYC), summing to 2.6 min.", "r²SCAN single point with band energies, 2 runs (12 atoms, bands at 1 k-point): 8 s (32 k-points) and 9 s (4×4×4 k-mesh) on 4 vCPUs (AMD EPYC).", "HSE06 single point with band energies (12 atoms, 32 k-points, bands at 2 k-points): 10 s on 16 vCPUs (AMD EPYC).", "HSE06 single point, 3 runs (cell with vacuum): from 18 s (24 atoms, 9 k-points) to 63 s (48 atoms, 4 k-points) on 16 vCPUs (AMD EPYC), summing to 2.1 min.", "Together these used 7.8 vCPU-hours.", "These runs were for 3 cuts of its faces together."]}}